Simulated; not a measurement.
{"material": "amorphous Si₈₉N₁₁ at 2.512 g/cm³", "nominal_atomic_percent": {"N": 11.0, "Si": 89.0}, "how_its_cells_were_made": "Learned potentials (NEPs) cooled 6 melts of about 100 atoms (starting temperature 2500 to 2900 K) at 4.7 to 320 K/ps, at the stated density. Of several coolings of each, the amorphous one of lowest energy was annealed by the learned potential PET-MAD. The amorphous ones were 6 from NEP89. VASP, in r²SCAN+rVV10 without spin, then relaxed each glass's atoms at 0 K. Springs hindered gas molecules from forming while it was hot. The density is an input. So fast a quench leaves far more dangling bonds than a real film has, and the composition may really crystallise or unmix.", "cell": "Number 3 of 6. One cell's values scatter about the glass's.", "atoms_in_the_cell": {"N": 12, "Si": 91}, "structure": {"method": "A learned potential's quench, last relaxed in r²SCAN+rVV10 by our DFT code.", "cubic_cell_side_angstrom": 12.166, "positions_angstrom": {"N": [[12.01, 0.72, 9.46], [5.8, 8.53, 2.15], [11.25, 6.65, 6.79], [9.28, 0.05, 9.42], [6.65, 5.91, 1.01], [12.07, 10.25, 9.08], [10.78, 11.6, 7.09], [4.8, 8.18, 4.78], [9.94, 8.96, 7.8], [4.19, 4.73, 0.81], [10.79, 10.99, 11.52], [6.45, 3.07, 1.83]], "Si": [[0.01, 1.53, 1.3], [0.9, 3.95, 7.22], [7.08, 7.34, 1.92], [5.73, 6.87, 5.47], [5.63, 6.95, 10.27], [8.02, 9.47, 10.91], [5.69, 4.66, 1.72], [5.55, 10.3, 2.13], [0.29, 6.93, 5.55], [1.75, 1.74, 6.62], [7.33, 5.97, 11.54], [2.64, 9.06, 12.09], [8.76, 8.37, 0.7], [10.65, 4.49, 2.95], [7.76, 6.62, 4.15], [11.46, 3.13, 11.99], [6.32, 7.56, 7.92], [4.2, 5.24, 11.27], [2.71, 4.12, 1.58], [9.07, 4.65, 4.66], [4.55, 7.73, 3.11], [2.63, 8.73, 2.28], [9.2, 11.5, 11.0], [4.07, 2.37, 6.62], [0.46, 7.97, 2.33], [0.92, 0.94, 4.61], [7.26, 3.74, 10.79], [10.89, 3.62, 5.99], [6.15, 11.48, 8.62], [0.88, 4.77, 0.3], [5.1, 3.57, 10.02], [11.75, 5.86, 8.24], [10.33, 2.81, 8.11], [2.36, 1.79, 1.39], [4.24, 8.75, 10.43], [8.14, 3.07, 8.79], [12.0, 11.51, 0.52], [5.9, 10.35, 10.59], [7.7, 2.81, 5.02], [7.92, 0.78, 8.6], [11.95, 2.43, 9.81], [11.56, 2.36, 3.52], [4.92, 5.48, 3.71], [4.16, 2.34, 4.32], [11.77, 10.1, 2.32], [4.4, 9.74, 5.42], [9.59, 8.49, 9.47], [9.67, 6.29, 11.96], [2.59, 9.75, 6.82], [7.75, 2.78, 0.68], [0.96, 11.57, 9.49], [9.79, 6.15, 9.6], [7.94, 0.49, 0.44], [9.65, 4.15, 0.87], [11.31, 10.0, 7.56], [3.12, 8.12, 8.42], [2.86, 0.69, 3.37], [4.93, 4.25, 7.8], [2.12, 5.47, 5.86], [4.0, 6.27, 7.17], [3.64, 1.83, 9.95], [7.79, 10.84, 5.37], [2.93, 4.34, 3.94], [9.57, 1.3, 4.12], [12.08, 10.97, 4.43], [5.69, 11.75, 0.26], [7.15, 4.23, 7.05], [1.27, 7.05, 9.29], [1.92, 11.21, 11.61], [9.81, 7.62, 6.68], [8.77, 11.89, 2.5], [1.87, 3.31, 9.33], [11.29, 6.64, 3.62], [10.09, 11.6, 5.48], [6.28, 9.87, 6.93], [0.58, 9.25, 5.85], [11.3, 9.64, 10.52], [8.22, 6.22, 7.75], [2.05, 5.26, 10.53], [6.24, 2.12, 3.32], [4.37, 0.64, 8.13], [0.71, 8.16, 11.22], [3.58, 10.64, 3.35], [3.58, 0.66, 11.95], [10.62, 0.52, 8.43], [2.34, 11.87, 7.7], [11.93, 6.74, 0.51], [7.95, 0.85, 6.24], [9.54, 8.11, 4.34], [6.72, 11.79, 3.5], [9.53, 9.68, 2.5]]}}, "density": {"method": "It's an input.", "g_per_cm3": 2.51}, "pressure": {"method": "The static pressure at that density, in r²SCAN+rVV10 by our DFT code.", "known_error": "It was within 1.5 GPa of VASP's in 19 films. It depends on the quench, and isn't a prediction of a deposited film's stress.", "gpa": 3.1}, "thermal_conductivity": {"method": "Calculated by the harmonic theory of Allen and Feldman, in r²SCAN+rVV10 without spin, by our plane-wave PAW DFT code. That relaxed the cell's atoms again at its volume, to 0.003 eV/Å, and found its force constants by perturbation theory, at 500 eV and the k-point (¼, ¼, ¼). They were interpolated to 4×4×4 wavevectors. The long-ranged forces of the Born charges are left out in this cell, where the filled and empty levels at that k-point, which may be a defect's, lie within 0.5 eV, and the levels there are smeared by 0.05 eV. A mode's diffusivity sums its couplings to the others by the heat flux, and we gave that sum's delta function a Gaussian's standard deviation of 1.2 meV, which is four spacings of the lower half of the modes. The modes have Bose–Einstein statistics, and the structure is frozen at every temperature. Anharmonicity, the long free paths of sound waves, any electrons' heat and a film's interfaces are left out.", "known_error": "It failed its check, and can read far too low. For 17 films of silicon nitride, silicon and carbon at room temperature, it gave a median 0.7 of the measured value, and 0.4 to 1.0 for eight in ten. It told them apart no better than one constant does. Hydrogenated silicon came out at a third of the measured value, and a bulk diamond-like carbon at under a tenth. Three carbon films read 0.8 to 1.5 at room temperature, and 0.4 to 0.9 at 100 K.", "cautions": ["Some of these results are doubtful; see the notes after them."], "at_300_k_w_per_m_k": 0.783, "along_x_y_and_z_at_300_k_w_per_m_k": [0.738, 0.789, 0.821], "by_temperature_w_per_m_k": {"100 K": 0.45, "150 K": 0.604, "200 K": 0.694, "250 K": 0.748, "300 K": 0.783, "400 K": 0.821, "500 K": 0.84, "600 K": 0.852}, "notes_on_the_results": {"cautions": ["In this cell, halving or doubling the Gaussian changes the value at 100 K by 15%."]}}, "run_times": ["r²SCAN+rVV10 relaxation, perturbation theory and Allen–Feldman sums in our DFT code (103 atoms): 844 s on 16 vCPUs (AMD EPYC)."]}